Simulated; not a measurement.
{"formula": "TlFe2PdBr8", "space_group": "Cm", "property": "effective masses", "method": {"name": "r²SCAN+U+rVV10 without spin–orbit coupling or phonons, as the bare bands' conductivity masses, averaged over each edge's carriers at 300 K", "program": "The DFT code and BoltzTraP2 26.3.1", "known_error": "We have no test on magnets, whose masses depend strongly on the functional and the U."}, "notes": ["A carrier's mass is the harmonic mean over directions.", "The distance to the next band is the least at one k-point, among the states within 0.1 eV of the edge.", "A density-of-states mass is that of one band with both spins which would hold as many carriers.", "Spin–orbit coupling on its heavy atoms can change the masses markedly.", "The moments are held in their order, which a real crystal may have lost at 300 K. Another order, even of nearly the same energy, can halve or double a heavy mass.", "These masses can depend strongly on the U, and with the same U two codes differed by a quarter in one of our tests. Real carriers in such a crystal may hop as small polarons, which are left out.", "Coordinates of k are in the reciprocal axes of the conventional cell.", "The remaining notes are on the crystal's structure and ground state.", "r²SCAN+U+rVV10 can choose the wrong magnetic order, or give one to a crystal that really has none.", "With a U, an order of the d orbitals can distort a crystal far more than it really does."], "caution": "Some of these results are doubtful; see the notes after them.", "structure": {"cell": {"a": 10.63, "b": 7.424, "c": 9.281, "beta": 98.05}, "sites": [["Tl", "2a", 0, 0, 0], ["Fe", "2a", 0.3513, 0, 0.7277], ["Fe", "2a", 0.5893, 0, 0.3005], ["Pd", "2a", 0.9798, 0, 0.5137], ["Br", "2a", 0.2198, 0, 0.4924], ["Br", "2a", 0.2971, 0, 0.9695], ["Br", "2a", 0.6694, 0, 0.0797], ["Br", "2a", 0.7343, 0, 0.5174], ["Br", "4b", 0.0088, 0.2472, 0.7177], ["Br", "4b", 0.4506, 0.2519, 0.3052]], "relaxed_in": "r²SCAN+U+rVV10 (U = 2.5 eV on Fe)", "starting_structure": "a calculated one from the Alexandria database"}, "values": {"electron_mass_mₑ": 2.0, "electron_masses_by_direction_mₑ": {"along b": 0.83, "at 4° from c": 3.8, "at 4° from the normal to the bc plane": 31}, "electron_density_of_states_mass_mₑ": 2.6, "effective_density_of_conduction_states_at_300_K_per_cm3": 1.1e+20, "conduction_bottom_at": "zone-boundary point k = (0.5, 0.5, −0.5)", "distance_to_the_next_conduction_band_of_its_spin_eV": 0.28, "distance_to_the_conduction_bottom_of_the_other_spin_eV": 0.18, "hole_mass_mₑ": 2.7, "hole_masses_by_direction_mₑ": {"at 4° from a": 1.9, "along b": 2.8, "at 4° from the normal to the ab plane": 5.0}, "hole_density_of_states_mass_mₑ": 2.4, "effective_density_of_valence_states_at_300_K_per_cm3": 9.2e+19, "valence_top_at": "near k = (0, 0.6, 0.5)", "distance_to_the_next_valence_band_of_its_spin_eV": 0.2, "distance_to_the_valence_top_of_the_other_spin_eV": 0.51}, "ground_state": {"method": "r²SCAN+U+rVV10", "program": "dft", "energy_above_hull_meV_per_atom": 98, "magnetic_order": "ferrimagnetic"}, "notes_on_the_results": {"notes": ["The gap of these bands, 0.71 eV, is well under HSE06's, 1.46, but HSE06 can overstate the gaps of such compounds, so either may be the nearer.", "The remaining notes are on the crystal's structure and ground state.", "The crystal's relaxation began in space group C2/m with 12 atoms in the primitive cell, and didn't keep that symmetry.", "The crystal has moments on Pd, which has no U, and in our tests on such compounds the gap in r²SCAN+U+rVV10 was typically a third of HSE06's."]}, "run_times": {"this_property": ["r²SCAN+U+rVV10 single point with band energies, 6 runs (12 atoms, 120 k-points, spin-polarised): from 32 s (bands at 1 k-point) to 2.5 min (bands at 263 k-points) on 16 vCPUs, summing to 9.2 min.", "BoltzTraP2, band interpolation and Boltzmann transport (12 atoms, 7 bands, 557 irreducible k-points): 5 s on 4 vCPUs (AMD EPYC).", "Together these used 2.4 vCPU-hours."]}}